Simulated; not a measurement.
{"formula": "Ag2Al2GeS6", "space_group": "C2/m", "property": "band gap", "method": {"name": "HSE06, without phonons or spin–orbit coupling, but for the values that name the coupling", "program": "dft", "known_error": "In our tests on 80 compounds of Cu or Ag, HSE06 missed the measured gap by 0.35 eV on average, and was usually too narrow."}, "notes": ["HSE06's band edges were sought on its k-mesh, at points where the ground state's bands lie at or near their edges, and where its own levels pointed to a narrower gap. So a place that symmetry doesn't fix is usually taken from those bands, and is only rough.", "Coordinates of k are in the reciprocal axes of the conventional cell."], "values": {"band_gap_eV": 2.12, "gap_type": "indirect", "valence_top_at": "near k = (0.31, 0, 0.15)", "conduction_bottom_at": "near k = (0.33, 1, −0.24)", "least_direct_gap_eV": 2.35, "least_direct_gap_at": "zone-boundary point k = (0.5, 0.5, 0)", "band_gap_with_spin_orbit_eV": 2.11}, "structure": {"cell": {"a": 6.09, "b": 10.412, "c": 7.04, "beta": 91.56}, "sites": [["Ag", "4g", 0, 0.1602, 0], ["Al", "4h", 0, 0.3396, 0.5], ["Ge", "2c", 0, 0, 0.5], ["S", "4i", 0.3322, 0, 0.6902], ["S", "8j", 0.1578, 0.1677, 0.3129]], "relaxed_in": "r²SCAN", "starting_structure": "a calculated one from the Alexandria database"}, "ground_state": {"method": "r²SCAN", "program": "dft", "energy_above_hull_meV_per_atom": 98, "band_gap_eV": 1.56, "magnetic_order": "none"}, "notes_on_the_results": {"notes": ["The gap with spin–orbit coupling is HSE06's, less the 0.01 eV that the coupling takes from the gap in r²SCAN on this structure."]}, "run_times": {"this_property": ["HSE06 single point with band energies (11 atoms, 48 k-points, bands at 7 k-points): 16 s on 16 vCPUs (AMD EPYC).", "r²SCAN+SOC single point with band energies (11 atoms, 48 k-points, with a search for the band edges over many further k-points): 11 s on 16 vCPUs (AMD EPYC).", "Together these used 7.2 vCPU-minutes.", "Of these, the runs added for a study of the band edges with spin–orbit coupling (methods run: r²SCAN+SOC) used 2.9 vCPU-minutes.", "A calculation may also rest on runs that weren't added for it."]}}